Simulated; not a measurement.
{"formula": "Zr2Si", "space_group": "I4/mcm", "property": "Bader charges", "method": {"name": "r²SCAN, with Bader's analysis of the density", "program": "our DFT code", "known_error": "In our tests on over 100 crystals, our DFT code's and VASP's mean charges of an element differed by 0.01 e in the median, and by about 0.3 e at most, in perchlorates, where our DFT code's match a calculation with all the electrons."}, "notes": ["A Bader charge is not an oxidation state: in a salt it's usually smaller, and in an alloy it also counts how the atoms share the space.", "Our own script averages the atoms' charges, and gives any maximum of the density on a bond between two like atoms of a non-metal or metalloid to those atoms.", "Electrons between the atoms, as in an electride, count as an atom's unless the density has a maximum there."], "values": {"mean_charges_e": {"Zr": 0.83, "Si": -1.66}, "mean_basin_volumes_Å3": {"Zr": 18.2, "Si": 21.8}}, "structure": {"cell": {"a": 6.628, "c": 5.298}, "sites": [["Zr", "8h", 0.1576, 0.6576, 0], ["Si", "4a", 0, 0, 0.25]], "relaxed_in": "r²SCAN", "starting_structure": "a measured one from the Crystallography Open Database"}, "ground_state": {"method": "r²SCAN", "program": "our DFT code", "energy_above_hull_meV_per_atom": 0, "magnetic_order": "none"}, "run_times": {"this_property": ["Our DFT code, r²SCAN single point with Bader charges (6 atoms, 768 k-points): 10 s on 4 vCPUs (AMD EPYC)."]}}